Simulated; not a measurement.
{"formula": "BiTeI", "space_group": "P2_1/m", "property": "point defect", "of": {"defect": "Bi vacancy"}, "method": {"name": "r²SCAN+rVV10 supercell at one k-point, searched from several starting structures in PBEsol, corrected for its size, and set against HSE06's band edges", "program": "VASP 6.6.1, with our DFT code for the band edges and the permittivity, and pydefect 0.10.1 for the correction"}, "notes": ["Charges from +1 to −3 were calculated, in a supercell of 48 atoms whose images lie 13.5 Å apart. There, at one mean-value k-point, away from Γ, VASP relaxed 41 defect structures with PBEsol, and then, with r²SCAN+rVV10, the best at each charge that the defect held. A relaxation stops, often at its first step in the second functional, once it is predicted to gain under 4 meV more in the first or 8 meV in the second, and that gain is counted. One that runs out of steps may have up to 50 meV left. The size correction (after Kumagai and Oba) uses a static permittivity of 8 to 36 by axis.", "At a charge of −1 or above, the vacancy's holes can bond the anions around it in many ways. So further starting structures brought those anions together, or moved one towards the empty site. The most promising new structures, if any, were also relaxed in r²SCAN+rVV10, and count where it finds them clearly lower. A still lower one isn't ruled out.", "Only the nearest neighbours are listed, so longer bonds may be left out.", "The remaining notes are on the crystal's structure and ground state.", "Without spin–orbit coupling, the gap in r²SCAN+rVV10 of a compound of Pb, Bi or Po can be far wider than the real one, as it is in PbTe and Bi₂Te₃.", "With spin–orbit coupling a gap in r²SCAN+rVV10 is usually too narrow, so it needn't be nearer the real one than the gap without."], "caution": "Some of these results are doubtful; see the notes after them.", "values": {"host_band_gap_eV": 1.73, "stable_charges": [1, -1, -3], "transition_levels": [{"charges": "+1/-1", "above_valence_band_eV": 0.71, "below_conduction_band_eV": 1.02}, {"charges": "-1/-3", "above_valence_band_eV": 1.1, "below_conduction_band_eV": 0.62}], "formation_energy_with_fermi_level_at_valence_band_top_eV": {"+1": 1.32, "0": 2.28, "-1": 2.73, "-2": 3.98, "-3": 4.94}, "formation_energy_with_fermi_level_in_mid_gap_eV": 1.87, "growth_for_these_energies": {"chemical_potentials_from_elements_at_0_K_eV": {"Bi": -0.04}, "in_equilibrium_with": ["solid Bi₂Te₃ from the Materials Project", "solid Bi₄Te₃ from the Materials Project"]}, "capture_of_a_carrier": {"charge_before": -3, "captures": "hole", "zero_phonon_line_eV": 0.96, "relaxation_energy_eV": 0.33, "mean_phonon_energy_meV": 8, "huang_rhys_factor": 41.3, "classical_barrier_to_nonradiative_capture_eV": 0.29, "emission_peak_if_radiative_eV": 0.63, "emission_width_at_300_K_eV": 0.31}}, "structure": {"cell": {"a": 6.97, "b": 4.36, "c": 7.677, "beta": 90.81}, "sites": [["Bi", "2e", 0.0129, 0.25, 0.2288], ["Te", "2e", 0.7359, 0.25, 0.9208], ["I", "2e", 0.273, 0.25, 0.5887]], "relaxed_in": "r²SCAN+rVV10", "starting_structure": "a calculated one from the Alexandria database"}, "ground_state": {"method": "r²SCAN+rVV10", "program": "our DFT code", "energy_above_hull_meV_per_atom": 10, "magnetic_order": "none"}, "notes_on_the_results": {"notes": ["Aligned by the mean electrostatic potential, HSE06's valence-band top lies 0.19 eV below r²SCAN+rVV10's, and its conduction-band bottom 0.07 eV above r²SCAN+rVV10's, whose gap is 1.46 eV with the supercell's settings. These values leave out spin–orbit coupling, which narrows the ground state's gap by 1.02 eV. Unless it is said below, a deep level stays put while those edges move, so its depth changes by that edge's shift.", "The level (+1/−1) takes more than one electron at once (negative U), and there the charge 0 lies 0.26 eV higher. The level (−1/−3) takes more than one electron at once (negative U), and there the charge −2 lies 0.14 eV higher.", "At a charge of −3, its 3 nearest Te (at first 3.03 Å away) move by under 0.05 Å on average, and its 3 nearest I (at first 3.28 Å away) move about 0.05 Å inwards. At a charge of −1, one Te atom nearby moves 1.0 Å towards the site, and then has 1 Te at 2.78 Å and 2 Bi at 3.01 to 3.17 Å, while one other Te atom moves 0.9 Å towards the site. At a charge of +1, one Te atom nearby moves 2.6 Å, into the empty site, and then has 2 Te at 2.82 Å.", "By these energies the crystal can't form from I₂ at 1000 K and 1 bar (−1.06 eV for I), so the growth that needs the least of that gas is taken, whether or not it is the best.", "At a charge of −3 the defect can capture a hole from the valence-band top, which frees 0.96 eV. The atoms then move, by 11.0 amu^½ Å in mass-weighted distance, and give 0.33 eV to phonons, so the emission peaks at 0.63 eV. Of that relaxation, 0.12 eV is the correction for the cell's size, mostly for the ions' polarisation beyond it. The motion and its forces are only those within the cell. By the forces that set off that motion, the phonons' mean energy is 8 meV, and so the Huang–Rhys factor is 41. That makes the band 0.12 eV wide at half its height in the cold, and 0.31 eV at 300 K. The two states' parabolas cross 0.29 eV up, which is the classical barrier to capture without light. Any error in HSE06's gap passes into these energies. This capture is at the level (−2/−3), 0.96 eV above the valence-band top and 0.77 eV below the conduction-band bottom. That isn't among the levels above, since the state at a charge of −2 misses being stable by 0.14 eV where it comes nearest. In that state, with one unpaired electron and 80% of the atoms' spin on two Te, its 3 nearest Te (at first 3.03 Å away) move by up to 0.2 Å outwards and 0.6 Å inwards, and its 3 nearest I (at first 3.28 Å away) move by under 0.05 Å on average. Stiff modes rule the phonons' mean energy, so the Huang–Rhys factor is a lower bound. In our tests in GaN, this method's emission peaks were 0.15 to 0.9 eV too low.", "With the Fermi level less than 0.08 eV below the conduction-band bottom its energy is below zero, so it would form until it had pushed the Fermi level back.", "The remaining notes are on the crystal's structure and ground state.", "The crystal lies 10 meV per atom above another structure of this formula, one from the Materials Project in space group P3m1."], "on_the_method": {"known_error": "This sort of defect wasn't checked systematically, but donors' levels deeper than 0.1 eV were 0.4 eV from measured ones on average, and anion vacancies' 0.6 eV; formation energies were 0.5 eV off for Schottky and Frenkel pairs, nearly all in halides, and a like calculation of neutral oxygen vacancies was 0.8 eV off."}}, "run_times": {"this_property": ["Our DFT code, r²SCAN single point, 2 runs (6 atoms): 10 s (48 k-points) and 14 s (168 k-points) on 4 vCPUs (Intel Xeon).", "Our DFT code, r²SCAN single point with band energies, 4 runs (6 atoms): from 11 s (105 k-points, bands at 4 k-points) to 26 s (48 k-points, bands at 95 k-points) on 4 vCPUs (Intel Xeon), summing to 65 s.", "Our DFT code, HSE06 single point with band energies (6 atoms, 48 k-points, bands at 5 k-points): 60 s on 16 vCPUs (AMD EPYC).", "Our DFT code, r²SCAN DFPT Γ-point phonons, permittivity and Born charges with their ground state (6 atoms, 72 k-points, 270-point k-mesh for the density and further k-points of its own for the field's response): 55 s on 16 vCPUs (AMD EPYC).", "pydefect, finite-size charge corrections, 46 runs: 2 to 5 s each on 4 vCPUs, summing to 3.1 min.", "Its runs, timed or not, include those on the perfect crystal, and any on an element, but not those behind its hull of competing phases."]}}